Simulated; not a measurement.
{"formula": "Y2PdGa10", "space_group": "I4/mmm", "property": "optical response and colour of a metal", "method": {"name": "r²SCAN", "program": "dft", "known_error": "In our tests on 21 metals, its reflectance near 633 nm missed the measured one by 4 percentage points in the median, but by 19 to 28 in copper, TiN and AuAl₂, and in an earlier test by 38 in VN."}, "notes": ["The spectrum is that of independent particles, without local fields or spin–orbit coupling. The free electrons' damping isn't calculated, but taken as 0.1 eV. The transitions between bands are smeared by 0.1 eV, and their lifetimes, which would smooth peaks and dips, are left out.", "A reflectance is a flat surface's at normal incidence, and the colour is that of its mirror reflection in daylight. They and ε are means over polarisations. The film is free-standing and has that mean ε, and the sunlight is AM1.5G. The sphere is far smaller than the wavelength, and a value for a range is a mean over photon energy.", "The lowest plasmon is taken as the first energy at which ε₁ rises through zero with an ε₂ under 2, or under 5 if that zero is sharp. The strongest peak of energy loss can lie far higher. Over 8 eV ε₁ often grazes zero, so the plasmon can be many eV wide, and another zero could have counted. Its energy hasn't been tested against measurement."], "values": {"unscreened_plasma_energy_of_free_electrons_eV": 3.86, "least_unscreened_plasma_energy_over_polarisations_eV": 1.99, "polarisation_of_plasmon_and_onset": "across c", "lowest_plasmon_eV": 14.15, "interband_onset_eV": null, "reflectance_percent": {"450 nm": 62, "550 nm": 63, "633 nm": 63, "650 nm": 64}, "permittivity_at_633_nm": {"ε1": -2.7, "ε2": 33}, "interband_ε2": {"0.5 eV": 106, "0.75 eV": 63, "1 eV": 32, "1.25 eV": 28, "1.5 eV": 34, "2 eV": 32, "3 eV": 20, "5 eV": 6.7}, "plasmonic_quality_−ε1/ε2_at_633_nm": 0.08, "colour_CIELAB": {"L*": 84, "a*": -1, "b*": 1, "C*": 1}, "sunlight_absorbed_by_an_opaque_piece_percent": 35, "daylight_through_a_10_nm_film_percent": 13, "width_of_hyperbolic_range_eV": 0.0, "absorption_of_a_small_sphere_in_water_um2_per_um3": {"400 to 700 nm": 10, "700 to 1350 nm": 3.6}, "mean_interband_ε2_from_800_to_2500_nm": 48}, "structure": {"cell": {"a": 4.322, "c": 26.14}, "sites": [["Y", "4e", 0, 0, 0.1404], ["Pd", "2a", 0, 0, 0], ["Ga", "4d", 0, 0.5, 0.25], ["Ga", "4e", 0, 0, 0.3034], ["Ga", "4e", 0, 0, 0.3945], ["Ga", "8g", 0, 0.5, 0.0516]], "relaxed_in": "r²SCAN", "starting_structure": "a guess, made by putting other elements into another crystal's structure, and relaxing or resizing it with learned potentials"}, "ground_state": {"method": "r²SCAN", "program": "dft", "energy_above_hull_meV_per_atom": 35, "magnetic_order": "none"}, "notes_on_the_results": {"notes": ["The free electrons' plasma energy is 3.86 eV (4.5 across c and 2.0 along c). The plasmon is given for light polarised across c, where the crystal conducts best. With the transitions between bands, the lowest plasmon lies at 14.15 eV, where that polarisation's ε₁ rises through zero and ε₂, with the free electrons' part, is 0.26.", "Up to 8 eV, the mean ε₂ of the transitions between bands has a local peak of 38 at 1.7 eV. For light polarised across c, the ε₂ of the transitions between bands is already over 1 at 0.3 eV, the lowest energy that is looked at, so no onset is given. A clear window, in which it stays under 1 just above the plasmon, is looked for only where the plasmon lies under 5 eV.", "At 633 nm, by axis, ε is −6.5 + 30i across c and 4.9 + 38i along c. Depending on the polarisation, it reflects 64% across c and 62% along c, a contrast of 2 points.", "The absorption of a small sphere of it in water has no strong, clear peak between 0.5 and 5 eV, but rises to 67 μm² per μm³ by 5 eV. The sphere's plasmon needs ε₁ near −3.5 and a small ε₂.", "From 0.3 eV, the lowest energy that is looked at, to 2.25 eV, ε₁ is negative for one polarisation and positive for another. But to count as hyperbolic it has to be larger in size than ε₂ in both, and no such range is 0.05 eV wide. Within that stretch it comes nearest at 1.08 eV, where ε is −22 + 32i across c and 19 + 26i along c."]}, "run_times": {"this_property": ["r²SCAN single point with independent-particle optics (13 atoms, 256 k-points, 128-point k-mesh for the optics, 172 bands, k·p interpolation between the k-points): 1.7 min on 4 vCPUs (AMD EPYC)."]}}